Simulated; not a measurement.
{"formula": "Na3BP2", "space_group": "P2_1/c", "property": "effective masses", "method": {"name": "r²SCAN without spin–orbit coupling or phonons, as the bare bands' conductivity masses, averaged over each edge's carriers at 300 K", "program": "The DFT code and BoltzTraP2 26.3.1", "known_error": "In our tests against HSE06 with spin–orbit coupling, r²SCAN's mean masses were 8% off for the electrons of 12 semiconductors and 13% off for the holes of nine, which were mostly too light."}, "notes": ["A carrier's mass is the harmonic mean over directions.", "The distance to the next band is the least at one k-point, among the states within 0.1 eV of the edge.", "Coordinates of k are in the reciprocal axes of the conventional cell.", "The remaining notes are on the crystal's structure and ground state.", "The gap in r²SCAN is typically 20 to 30% too narrow, by our tests."], "caution": "Some of these results are doubtful; see the notes after them.", "structure": {"cell": {"a": 6.97, "b": 9.227, "c": 9.112, "beta": 110.91}, "sites": [["Na", "4e", 0.2226, 0.0258, 0.3898], ["Na", "4e", 0.2417, 0.0676, 0.9761], ["Na", "4e", 0.2628, 0.7144, 0.1823], ["B", "4e", 0.226, 0.1715, 0.6821], ["P", "4e", 0.002, 0.7241, 0.3644], ["P", "4e", 0.4475, 0.0605, 0.732]], "relaxed_in": "r²SCAN", "starting_structure": "a measured one from the Crystallography Open Database"}, "values": {"electron_mass_mₑ": 1.2, "electron_masses_by_direction_mₑ": {"along b": 0.72, "at 9° from the normal to the bc plane": 1.4, "at 9° from c": 2.4}, "electron_density_of_states_mass_mₑ": 2.1, "effective_density_of_conduction_states_at_300_K_per_cm3": 7.4e+19, "conduction_bottom_at": "near k = (0.29, 0, −0.15)", "distance_to_the_next_conduction_band_eV": 0.06, "hole_mass_mₑ": 1.4, "hole_masses_by_direction_mₑ": {"at 5° from c": 0.82, "at 5° from the normal to the bc plane": 1.5, "along b": 3.7}, "hole_density_of_states_mass_mₑ": 1.6, "effective_density_of_valence_states_at_300_K_per_cm3": 5e+19, "valence_top_at": "zone-boundary point k = (0.5, 0, 0)", "distance_to_the_next_valence_band_eV": 0.06}, "ground_state": {"method": "r²SCAN", "program": "dft", "energy_above_hull_meV_per_atom": 6, "magnetic_order": "none"}, "notes_on_the_results": {"notes": ["HSE06 puts the conduction bottom at Γ, so the electrons' masses may differ from these.", "The remaining notes are on the crystal's structure and ground state.", "An estimate puts this formula's other structure higher. It rests on a stored DFT result in the DFT code's r²SCAN+rVV10, shifted by a fit to the scale of the DFT code's r²SCAN. Only the shift depends on a structure that a learned potential relaxed."]}, "run_times": {"this_property": ["r²SCAN single point with band energies, 6 runs (24 atoms, 20 k-points): from 8 s (bands at 40 k-points) to 31 s (bands at 320 k-points) on 16 vCPUs (AMD EPYC), summing to 2.2 min.", "r²SCAN single point with band energies (24 atoms, 20 k-points, bands at 1 k-point): 12 s on 4 vCPUs (AMD EPYC).", "BoltzTraP2, band interpolation and Boltzmann transport (24 atoms, 11 bands, 565 irreducible k-points): 34 s on 4 vCPUs (AMD EPYC).", "Together these used 38 vCPU-minutes."]}}